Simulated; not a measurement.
{"material": "amorphous SiO₂/largely crystalline HfO₂ with an oxide layer of 75% V and 25% Sn", "family": "dipole layers between amorphous silica and largely crystalline hafnia", "design": {"dopant": "Sn", "codopant": "V", "share": 75}, "added_cations_1e14_per_cm2": {"Sn": 1.81, "V": 5.44}, "method": "Learned potentials made this structure. NEP89 quenched the two films, and PET-MAD relaxed them, and then, with every mass set to 25 u, melted the middle of the stack at 5000 K, held it at 3200 K for 4.5 ps, cooled it to 1400 K in 9 ps and then to 100 K, and relaxed it. r²SCAN at 500 eV (PAW, Γ point, dipole correction) then relaxed it for up to 12 steps, towards 0.12 eV/Å. Atoms tagged 0 stayed where the potentials put them, and those tagged 2 moved as one body. The undoped stacks' and crystalline oxides' values were calculated beforehand in the DFT code, with the same PAW files. A threshold shift is the vacuum step of a blank, which is the same stack with a layer of HfO₂, less this stack's.", "check_against_measurements": "This method missed its check: for six elements, differences between mean shifts were 0.32 V off, where 0.25 was allowed and predicting no change gives 0.44. That supports a large change's direction, and not its size. The other quantities are unchecked. No measured shift was compared for Sn. No measured shift was compared for V.", "limits": "There is no silicon channel, gate metal or fixed charge, and the layer was put at the interface by hand. The potentials have no explicit long-range electrostatics. PET-MAD's energies favour large dipoles more than r²SCAN's do, so it probably exaggerates differences between layers. The slab's free faces can set its gap. The melt's height is fixed by an assumed volume for each oxide, which the added thickness mostly repeats.", "note": "This is one small glass. Its step scatters from glass to glass by 0.6 to 1.2 V, depending on the layer, so only the mean of many is a prediction. A state's shares are as the DFT code divides it among the atoms, and another division would give other shares.", "zero_of_the_shifts": "The blank only adds HfO₂ to HfO₂, which should shift nothing, yet its vacuum step lies 0.26 ± 0.05 V from that of the stack with no layer, for an unknown cause. So the zero of these shifts is unsure by about that much, and those from the blank were mostly more negative than the measured ones. This layer's mean shift is negative from the blank and positive from the stack with no layer, so the calculation doesn't show which way it moves a threshold.", "threshold_shift_of_all_cells_V": {"mean": -0.144, "standard_error": 0.078, "cells": 119, "mean_from_the_stack_with_no_layer": 0.134}, "r2SCAN": {"vacuum_step_hafnia_less_silica_eV": -1.506, "slab_gap_eV": 2.41, "highest_filled_state_shares": {"O": 0.95, "Si": 0.0, "Hf": 0.05, "V": 0.01, "Sn": 0.0}, "lowest_empty_state_shares": {"O": 0.29, "Si": 0.0, "Hf": 0.04, "V": 0.64, "Sn": 0.04}, "threshold_shift_V": 0.335, "largest_force_left_eV_per_angstrom": 0.401, "dopants": {"Sn": {"effective_coordination_number": 5.72, "oxygen_bond_angstrom": 2.077, "share_of_its_oxygens_on_Si": 0.09, "share_of_its_oxygens_on_Hf": 0.82}, "V": {"effective_coordination_number": 3.83, "oxygen_bond_angstrom": 1.706, "share_of_its_oxygens_on_Si": 0.22, "share_of_its_oxygens_on_Hf": 0.61}}, "Si_O_Si_bridges": 45, "oxygens_on_one_Si": 6, "O_O_bonds": 0}, "structure_from_the_learned_potentials": {"cell_angstrom": [10.5, 10.5, 30.0], "elements": "O O O O O Si Si O O O O O O O Si O O Si O O O Si Si Si Si O O Si O O O Si O Si O O O O O O O Si O O O Si O Si O O Si Si O O Si O Si O O Si Si O O O Si O Si O O Si O Si Hf Hf Hf Hf Hf O O O O Hf O O Hf O Hf Hf Hf O O O O Hf O Hf O O O O O O O O O O O O O O O Hf Hf O Hf O Hf O O O Hf O Hf O O O O Hf O Hf O Hf Hf Hf O O O O O O O O O Hf V O O O O O Sn O V O O O O O Sn O O V V O O O V O V O O", "tags": "111011110011111000011110100010110000011011011000010000010010110001100001212121212122212122111222111222212211211212212212111122111111212212212211111111111111111111111111111", "positions_angstrom": [[2.936, 9.055, 12.91], [2.346, 7.829, 10.632], [2.143, 4.689, 10.164], [6.349, 4.383, 5.859], [7.05, 8.951, 9.431], [3.139, 7.692, 12.044], [1.602, 3.786, 11.402], [4.699, 7.441, 11.653], [3.03, 7.819, 6.212], [0.044, 4.913, 8.59], [10.356, 0.19, 10.171], [7.955, 3.734, 12.125], [8.444, 9.855, 11.728], [5.866, 5.161, 11.612], [1.71, 9.706, 13.767], [4.617, 9.996, 6.38], [5.6, 1.878, 5.866], [1.66, 4.864, 8.646], [2.139, 3.711, 7.614], [2.39, 6.525, 12.891], [7.359, 7.455, 11.544], [6.402, 3.647, 11.694], [2.467, 8.961, 9.496], [7.954, 4.515, 6.124], [6.004, 6.66, 11.061], [3.749, 8.804, 8.56], [10.024, 2.492, 7.545], [2.183, 3.877, 5.993], [6.296, 2.889, 10.245], [4.959, 3.397, 7.939], [0.453, 10.02, 12.761], [9.318, 3.146, 11.523], [3.728, 3.622, 5.563], [8.817, 10.15, 6.26], [9.662, 0.844, 5.528], [1.021, 2.878, 5.398], [1.15, 9.013, 8.558], [9.565, 1.692, 12.176], [6.179, 6.555, 9.432], [2.187, 6.271, 8.051], [0.075, 4.131, 11.833], [2.874, 1.309, 10.814], [5.723, 0.973, 8.338], [9.472, 8.329, 9.911], [2.594, 10.37, 10.239], [6.803, 7.678, 8.41], [1.872, 5.429, 5.584], [10.202, 9.527, 9.042], [5.679, 7.827, 7.242], [3.438, 1.14, 12.311], [5.149, 3.364, 6.311], [10.038, 2.383, 5.917], [9.385, 9.998, 7.761], [8.171, 4.303, 7.739], [5.798, 0.552, 6.756], [3.904, 2.09, 9.884], [9.48, 3.697, 8.487], [8.848, 3.365, 5.377], [4.064, 5.292, 14.549], [4.233, 8.568, 7.046], [8.07, 8.651, 10.7], [9.15, 3.067, 9.914], [7.244, 10.468, 6.376], [8.555, 5.945, 5.607], [9.135, 7.288, 6.326], [1.561, 2.243, 10.889], [5.278, 2.335, 9.114], [8.223, 7.359, 7.685], [0.26, 7.228, 6.504], [1.817, 6.752, 6.54], [8.934, 8.699, 5.525], [9.867, 0.178, 11.732], [0.953, 1.308, 24.186], [5.281, 4.943, 20.533], [3.548, 3.058, 23.102], [0.485, 8.472, 20.562], [8.796, 6.558, 23.078], [1.054, 2.936, 20.259], [2.431, 4.806, 22.806], [7.473, 6.99, 18.351], [7.676, 4.809, 22.794], [2.772, 2.99, 19.044], [4.918, 3.062, 24.575], [7.36, 10.052, 24.612], [6.212, 1.306, 24.198], [6.193, 9.611, 20.446], [3.548, 6.56, 23.099], [7.762, 8.195, 20.223], [8.794, 10.058, 23.077], [2.105, 3.055, 24.623], [3.283, 2.666, 14.793], [9.05, 9.878, 20.972], [2.473, 8.309, 19.764], [6.213, 4.808, 24.195], [10.163, 3.057, 24.553], [0.957, 4.805, 24.188], [9.365, 1.609, 18.798], [1.339, 8.43, 14.813], [1.031, 6.383, 20.448], [4.958, 1.314, 22.616], [4.958, 8.308, 22.615], [7.362, 6.558, 24.609], [2.103, 6.558, 24.615], [3.828, 10.189, 21.07], [7.677, 8.307, 22.791], [10.205, 1.311, 22.597], [6.348, 3.131, 20.769], [9.066, 3.08, 20.987], [10.206, 8.312, 22.598], [3.738, 6.453, 20.96], [3.799, 3.008, 20.894], [6.214, 8.305, 24.193], [8.878, 8.176, 17.206], [7.361, 3.059, 24.611], [0.957, 8.309, 24.186], [6.194, 6.823, 20.583], [3.546, 10.061, 23.098], [4.917, 10.061, 24.57], [6.326, 4.327, 18.6], [2.102, 10.058, 24.619], [3.426, 1.133, 16.295], [9.711, 8.178, 19.039], [5.125, 1.227, 20.473], [5.432, 0.278, 16.92], [10.164, 6.559, 24.553], [4.917, 6.559, 24.575], [8.25, 0.775, 16.428], [4.549, 8.396, 20.466], [4.787, 7.8, 18.391], [2.529, 6.428, 19.097], [3.876, 1.336, 18.934], [10.386, 4.723, 20.368], [8.794, 3.058, 23.078], [10.336, 1.244, 20.54], [2.43, 1.31, 22.803], [10.205, 4.806, 22.6], [9.906, 3.136, 16.278], [2.432, 8.311, 22.805], [4.956, 4.812, 22.615], [1.083, 10.342, 20.276], [10.161, 10.064, 24.552], [7.676, 1.307, 22.8], [1.325, 4.759, 18.435], [0.121, 4.872, 16.776], [4.264, 1.96, 13.616], [6.446, 3.281, 16.158], [3.991, 3.093, 17.152], [1.68, 1.731, 17.396], [3.843, 4.841, 19.044], [2.629, 3.902, 12.628], [10.215, 1.33, 16.983], [2.892, 9.633, 16.903], [2.611, 5.135, 13.969], [6.921, 8.199, 16.222], [9.563, 6.526, 16.465], [7.599, 9.502, 18.342], [1.694, 7.274, 17.323], [5.497, 5.84, 16.575], [7.842, 3.116, 19.34], [5.57, 2.876, 12.847], [9.212, 4.512, 18.763], [5.449, 4.092, 17.071], [6.971, 0.39, 17.526], [2.01, 0.384, 14.822], [8.943, 6.647, 21.01], [6.679, 1.504, 18.871], [6.081, 7.253, 17.352], [4.792, 0.741, 14.574], [1.55, 8.764, 16.507], [10.483, 9.684, 16.863], [1.419, 5.04, 15.255]]}, "structure_after_r2SCAN": {"cell_angstrom": [10.5, 10.5, 30.0], "elements": "O O O O O Si Si O O O O O O O Si O O Si O O O Si Si Si Si O O Si O O O Si O Si O O O O O O O Si O O O Si O Si O O Si Si O O Si O Si O O Si Si O O O Si O Si O O Si O Si Hf Hf Hf Hf Hf O O O O Hf O O Hf O Hf Hf Hf O O O O Hf O Hf O O O O O O O O O O O O O O O Hf Hf O Hf O Hf O O O Hf O Hf O O O O Hf O Hf O Hf Hf Hf O O O O O O O O O Hf V O O O O O Sn O V O O O O O Sn O O V V O O O V O V O O", "tags": "111011110011111000011110100010110000011011011000010000010010110001100001212121212122212122111222111222212211211212212212111122111111212212212211111111111111111111111111111", "positions_angstrom": [[2.928, 9.149, 12.858], [2.406, 7.848, 10.647], [2.146, 4.668, 10.167], [6.349, 4.383, 5.859], [7.048, 8.936, 9.442], [3.287, 7.8, 12.012], [1.652, 3.77, 11.425], [4.846, 7.63, 11.57], [3.03, 7.819, 6.212], [0.044, 4.913, 8.59], [10.309, 0.22, 10.139], [7.998, 3.825, 12.073], [8.382, 9.862, 11.689], [5.83, 5.174, 11.571], [1.599, 9.67, 13.667], [4.617, 9.996, 6.38], [5.6, 1.878, 5.866], [1.66, 4.864, 8.646], [2.139, 3.711, 7.614], [2.836, 6.558, 12.933], [7.459, 7.374, 11.509], [6.455, 3.687, 11.621], [2.47, 8.971, 9.491], [7.954, 4.515, 6.124], [6.054, 6.672, 11.03], [3.749, 8.804, 8.56], [10.024, 2.492, 7.545], [2.183, 3.877, 5.993], [6.371, 2.938, 10.173], [4.959, 3.397, 7.939], [0.366, 9.902, 12.642], [9.36, 3.165, 11.536], [3.728, 3.622, 5.563], [8.817, 10.15, 6.26], [9.662, 0.844, 5.528], [1.021, 2.878, 5.398], [1.15, 9.013, 8.558], [9.536, 1.691, 12.182], [6.204, 6.532, 9.408], [2.187, 6.271, 8.051], [0.135, 4.112, 11.887], [2.914, 1.309, 10.818], [5.723, 0.973, 8.338], [9.497, 8.324, 9.915], [2.595, 10.396, 10.201], [6.803, 7.678, 8.41], [1.872, 5.429, 5.584], [10.202, 9.527, 9.042], [5.679, 7.827, 7.242], [3.474, 1.096, 12.315], [5.149, 3.364, 6.311], [10.038, 2.383, 5.917], [9.385, 9.998, 7.761], [8.171, 4.303, 7.739], [5.798, 0.552, 6.756], [3.967, 2.109, 9.94], [9.48, 3.697, 8.487], [8.848, 3.365, 5.377], [4.705, 5.021, 14.257], [4.233, 8.568, 7.046], [8.088, 8.624, 10.686], [9.214, 3.067, 9.928], [7.244, 10.468, 6.376], [8.555, 5.945, 5.607], [9.135, 7.288, 6.326], [1.594, 2.226, 10.92], [5.307, 2.346, 9.108], [8.223, 7.359, 7.685], [0.26, 7.228, 6.504], [1.817, 6.752, 6.54], [8.934, 8.699, 5.525], [9.799, 0.183, 11.686], [1.857, 1.079, 23.833], [6.194, 4.754, 20.182], [4.452, 2.829, 22.748], [1.396, 8.297, 20.222], [9.7, 6.329, 22.724], [1.92, 2.754, 19.98], [3.335, 4.578, 22.452], [8.329, 6.854, 18.013], [8.58, 4.58, 22.44], [3.592, 2.823, 18.775], [5.822, 2.833, 24.221], [8.265, 9.823, 24.258], [7.117, 1.077, 23.844], [7.091, 9.401, 20.075], [4.453, 6.331, 22.745], [8.672, 7.973, 19.902], [9.698, 9.829, 22.724], [3.009, 2.827, 24.269], [3.731, 2.351, 14.834], [9.951, 9.658, 20.62], [3.37, 8.116, 19.41], [7.117, 4.579, 23.841], [11.067, 2.829, 24.2], [1.861, 4.576, 23.834], [10.29, 1.419, 18.361], [1.455, 8.345, 14.7], [1.944, 6.21, 20.175], [5.862, 1.085, 22.262], [5.862, 8.079, 22.261], [8.266, 6.329, 24.255], [3.008, 6.329, 24.261], [4.738, 9.991, 20.701], [8.581, 8.078, 22.437], [11.109, 1.082, 22.243], [7.227, 2.918, 20.418], [9.945, 2.858, 20.633], [11.11, 8.083, 22.245], [4.642, 6.257, 20.613], [4.671, 2.707, 20.548], [7.118, 8.076, 23.839], [9.779, 8.033, 16.879], [8.265, 2.83, 24.257], [1.861, 8.08, 23.832], [7.093, 6.608, 20.233], [4.45, 9.832, 22.744], [5.821, 9.832, 24.216], [7.276, 4.192, 18.28], [3.006, 9.83, 24.265], [4.504, 0.989, 16.358], [10.558, 7.886, 18.767], [6.042, 1.009, 20.125], [6.489, 0.098, 16.556], [11.068, 6.33, 24.199], [5.821, 6.331, 24.221], [9.326, 0.354, 16.021], [5.443, 8.19, 20.108], [5.652, 7.586, 18.031], [3.418, 6.224, 18.777], [4.828, 1.138, 18.504], [11.246, 4.602, 20.08], [9.698, 2.83, 22.725], [11.21, 1.044, 20.14], [3.334, 1.081, 22.45], [11.109, 4.577, 22.247], [10.781, 2.955, 15.954], [3.336, 8.083, 22.451], [5.86, 4.584, 22.262], [1.998, 10.162, 20.02], [11.065, 9.835, 24.198], [8.581, 1.078, 22.446], [2.177, 4.583, 18.2], [0.814, 4.67, 16.632], [4.55, 1.724, 13.531], [7.524, 3.095, 15.857], [5.058, 2.98, 16.855], [2.639, 1.582, 17.247], [4.711, 4.624, 18.76], [2.73, 3.854, 12.618], [11.277, 1.123, 16.445], [3.679, 9.547, 16.295], [3.18, 5.091, 13.847], [7.82, 8.094, 15.907], [10.326, 6.331, 16.206], [8.543, 9.342, 18.064], [2.566, 7.125, 17.037], [6.468, 5.679, 16.163], [8.749, 2.902, 18.996], [5.694, 2.8, 12.734], [10.076, 4.337, 18.454], [6.489, 3.945, 16.703], [8.033, 0.207, 17.176], [1.688, 0.407, 14.704], [9.822, 6.324, 20.66], [7.61, 1.308, 18.519], [6.971, 7.104, 16.983], [5.264, 0.478, 14.37], [2.307, 8.598, 16.255], [11.483, 9.47, 17.002], [2.212, 4.981, 15.24]]}, "run_times": ["melt and quench of 2 cells with the learned potential PET-MAD, 64 runs (171 atoms): 2,137 to 6,844 s each on 4 vCPUs (AMD EPYC, Intel Xeon).", "r²SCAN relaxation, 128 runs (171 atoms): 112 to 1,856 s each on 16 vCPUs (AMD EPYC, Intel Xeon).", "HSE06 single point, 4 runs (171 atoms): 634 to 1,281 s each on 16 vCPUs (AMD EPYC, Intel Xeon)."]}